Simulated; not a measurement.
{"formula": "Ge8Te7Se", "space_group": "R3m", "property": "orbital make-up of the electronic states", "method": {"name": "r²SCAN+rVV10, with Löwdin's projections of the states", "program": "our DFT code", "known_error": "In our tests on 61 crystals, our DFT code and VASP agreed within 0.05 eV on a centre and 1 point on a share nine times in ten, but another choice of orbitals often changes a share by 10 to 60% of itself, and typically moves a centre by 0.1 eV, or by 0.3 for an early metal's d and 0.7 for a metal's p."}, "notes": ["Our DFT code projects the states on free atoms' orbitals, made orthogonal by Löwdin's method, and our own script averages over energy, so counts and shares are approximate.", "A shell's centre is the mean energy of the middle 80% of its filled states, over all its element's atoms, and its marks are the means around their 10% and 90% points. Its count includes its share of the bonds, so a formally empty shell has one too.", "Energies are from the valence-band top, and states are counted down to −17 eV. A shell may have gaps between its marks, so its centre is a mean and needn't be a level. Weight in a distant band can pull a mark far out, and the centre too.", "The shares of the highest filled and the lowest empty state are means over any states that are degenerate with them. Those within 0.3 eV can differ, since a flatter band nearby can outweigh that state.", "The rest of the states lies in shells that aren't named, such as most elements' outer s, or in no orbital, as between the atoms.", "These states are calculated without spin–orbit coupling, which would split Se 4p and Te 5p."], "caution": "The crystal's structure or ground state is in some doubt; see the notes after the results.", "values": {"filled_shells": {"Ge 4s": {"electrons_per_atom": 1.9, "centre_eV": -7.53, "lower_mark_eV": -11.3, "upper_mark_eV": -1.5}, "Ge 4p": {"electrons_per_atom": 2.2, "centre_eV": null, "lower_mark_eV": null, "upper_mark_eV": -1.3}, "Te 5s": {"electrons_per_atom": 1.8, "centre_eV": -11.59, "lower_mark_eV": -12.9, "upper_mark_eV": -6.7}, "Te 5p": {"electrons_per_atom": 4.1, "centre_eV": -3.26, "lower_mark_eV": -7.4, "upper_mark_eV": -1.0}, "Se 4p": {"electrons_per_atom": 4.3, "centre_eV": -3.63, "lower_mark_eV": -7.4, "upper_mark_eV": -1.4}}, "shares_within_0.3_eV_of_the_valence_band_top_percent": {"Te 5p": 55, "Ge 4s": 24, "Ge 4p": 12, "Se 4p": 4, "Te 5s": 2, "the rest": 3}, "shares_within_0.3_eV_of_the_conduction_band_bottom_percent": {"Ge 4p": 72, "Te 5p": 9, "Te 5s": 7, "Ge 4s": 3, "Se 4p": 1, "the rest": 7}, "shares_of_the_highest_filled_state_percent": {"Te 5p": 61, "Ge 4s": 27, "Se 4p": 7, "Ge 4p": 3, "Te 5s": 1, "the rest": 2}, "shares_of_the_lowest_empty_state_percent": {"Ge 4p": 78, "Te 5s": 7, "Te 5p": 4, "Ge 4s": 2, "the rest": 7}}, "structure": {"cell": {"a": 8.284, "c": 21.624}, "sites": [["Ge", "3a", 0, 0, 0], ["Ge", "3a", 0, 0, 0.4993], ["Ge", "9b", 0.1585, 0.8415, 0.8318], ["Ge", "9b", 0.1654, 0.8346, 0.334], ["Te", "3a", 0, 0, 0.2663], ["Te", "9b", 0.1665, 0.8335, 0.0991], ["Te", "9b", 0.1666, 0.8334, 0.5991], ["Se", "3a", 0, 0, 0.7716]], "relaxed_in": "r²SCAN+rVV10", "starting_structure": "an ordered model of a disordered alloy, made by putting other elements into a structure from the Materials Project or the Crystallography Open Database and relaxing it with the learned potential PET-OMat"}, "ground_state": {"method": "r²SCAN+rVV10", "program": "our DFT code", "energy_above_hull_meV_per_atom": 37, "magnetic_order": "none"}, "notes_on_the_results": {"notes": ["Part of Ge 4p lies far down, among the s bands, which pull its lower mark down to −10.7 eV, and can pull its centre too, which comes out at −3.92 eV, so neither is given as a value.", "The remaining notes are on the crystal's structure and ground state.", "In r²SCAN+rVV10, a gap as narrow as this crystal's is often half the real one, or less."]}, "run_times": {"this_property": ["Our DFT code, r²SCAN+rVV10 single point with density of states (16 atoms, 5×5×5 k-mesh, 8×8×8 k-mesh for the density of states): 1.7 min on 16 vCPUs (Intel Xeon)."]}}